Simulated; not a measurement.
{"formula": "AgCdMnCl6", "space_group": "P-31c", "property": "electric field gradients and quadrupole couplings", "method": {"name": "r²SCAN+U (U = 1.7 eV on Mn)", "program": "dft", "known_error": "In our tests on 74 crystals, none a known magnet or with a U, 83 quadrupole couplings lay typically 10% from the measured ones, but small ones can be far off, and in four salts with nearly degenerate d orbitals Fe's Mössbauer splittings were mostly 1.6 to 3 times too large."}, "notes": ["The gradients are for atoms at rest. Vzz is the tensor's principal value of largest size. A coupling is the size of eQVzz/h, for the isotope's tabulated quadrupole moment Q (Stone, IAEA, INDC(NDS)-0833, 2021).", "The gradients are those of the magnetic state, whose order, uneven filling of the orbitals or slight distortion can give a site a gradient or an asymmetry that the structure's symmetry forbids. Where it makes a site's atoms differ, the largest is given. An NQR line leaves out the hyperfine field of that order, which would split it.", "The remaining notes are on the crystal's structure and ground state.", "r²SCAN+U can choose the wrong magnetic order, or give one to a crystal that really has none."], "caution": "Some of these results are doubtful; see the notes after them.", "structure": {"cell": {"a": 6.439, "c": 11.678}, "sites": [["Ag", "2b", 0, 0, 0], ["Cd", "2c", "1/3", "2/3", 0.25], ["Mn", "2d", "2/3", "1/3", 0.25], ["Cl", "12i", 0.0214, 0.3543, 0.6287]], "relaxed_in": "r²SCAN+U (U = 1.7 eV on Mn)", "starting_structure": "a calculated one from the Alexandria database"}, "values": {"sites": {"Ag": {"Vzz_1e21_V_per_m2": -1.39, "asymmetry": 0.0}, "Cd": {"Vzz_1e21_V_per_m2": 1.81, "asymmetry": 0.0}, "Mn": {"Vzz_1e21_V_per_m2": -0.14, "asymmetry": 0.0, "isotope": "55Mn", "quadrupole_coupling_size_MHz": 1.13, "highest_NQR_line_MHz": 0.339}, "Cl": {"Vzz_1e21_V_per_m2": -12.9, "asymmetry": 0.78, "Vzz_axis": "at 83° to its shortest bond (to Mn)", "isotope": "35Cl", "quadrupole_coupling_size_MHz": 25.5, "highest_NQR_line_MHz": 14.0}}}, "ground_state": {"method": "r²SCAN+U", "program": "dft", "energy_above_hull_meV_per_atom": 26, "magnetic_order": "ferromagnetic"}, "notes_on_the_results": {"notes": ["By Löwdin's projections, Cl's p orbital along the axis of Vzz holds 1.97 electrons, and the two across it 1.81 each on average. These counts move charge from anions to cations, so they compare only between sites with like neighbours, and to about 0.03 electron. In our tests an imbalance of under 0.2 electron followed the gradient poorly.", "At Ag, Cd and Mn, a coarser mesh of k-points may change the gradient by up to a quarter, or by 0.04 × 10²¹ V/m² where it is small.", "The remaining notes are on the crystal's structure and ground state.", "The Mn ions lie on a symmetry axis and, by a rough count from the net moment, may have their d level partly filled. Uniform strains that split it led to no clearly lower state, but no run started from a Jahn–Teller distortion that alternates from ion to ion. So r²SCAN+U could have missed a gap that needs such a distortion, or an order of the orbitals or charges.", "The electrons with a U may settle in several states, and this is the lowest that a search found in this cell.", "The crystal comes out as a metal with its U, which suits insulators: a U favours moments, and an order of charges or orbitals that would open a gap can be missed."]}, "run_times": {"this_property": ["r²SCAN+U single point with electric field gradients, 2 runs (18 atoms, spin-polarised): 44 s (600 k-points) and 78 s (320 k-points) on 16 vCPUs.", "r²SCAN+U single point (18 atoms, 320 k-points, spin-polarised): 61 s on 16 vCPUs (Intel Xeon).", "Together these used 49 vCPU-minutes."]}}